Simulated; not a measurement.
{"title": "the first reaction of F₂ near the Si–Si back bond of (*Si)SiF₃, on Si₀.₅Ge₀.₅(100)-(2×1), with one F on each dimer atom (after 2 F₂), at site 6", "sort": "an etchant's first reaction at a bond", "process": "chemical etching, by neutral molecules or atoms in a vacuum, with no ions, light or solvent", "equation": "the surface + F₂(g) → F (on a further Si42 and a further Ge50) + F (on a further Si43), with the surface's Si42–Ge50 parted", "notation": "A star marks an atom that is bound to the rest of the solid, a dot a dangling bond, and (g) one molecule or atom in the gas.", "surface": "Si₀.₅Ge₀.₅(100)-(2×1), with one F on each dimer atom. It was made from the H-ended face, with F in place of each H. The surface had already been through (*GeF)(*Si)₂SiF + F₂(g) → (*Si)₂SiF₂ + *GeF₂. Then came (*Si)₂SiF₂ + F₂(g) → (*Si)SiF₃ + *SiF. Each earlier step gave the lowest such product that a search found, whatever its barrier.", "molecules": ["F₂, fluorine"], "method": {"slab": "The slab was cut from the bulk crystal, with 7 atomic layers and an H-capped back. The lowest 2 layers and their H are held. For this record DFT relaxed all but the 32 held atoms of the slab's 84 (Ge₂₈Si₂₈H₁₆F₁₂), in a periodic cell of 11.07 by 11.07 Å at 90° (1.22 nm²) that is 27.5 Å high. The cell's sides and the held atoms' places were set beforehand, with our DFT code, another plane-wave PAW code.", "dft": "Plane-wave PAW DFT in VASP 6.6.1, with a cutoff of 500 eV, a 2×2 mesh of k-points shifted from Γ by 0.5 and 0.5 of a step, Gaussian smearing of 0.01 eV and a dipole correction. Each gas is one molecule in a box, at the same cutoff. The PAW datasets are VASP's F_GW_new, Ge_GW, Ge_d, H_GW and Si, whose projectors are applied in real space on slabs. Of an element's two, the one with the d shell as valence is for its atoms in the bonds that the search named, those that leave, those bound to N, O or F before the step, and a gas's. Structures were converged on r²SCAN+rVV10's own forces, to 0.03 eV/Å unless a doubt says otherwise, by our optimiser, in which a learned potential only chooses the next point. Each energy is then a single point from a fresh start, with its total moment held at a whole number. Where a closed shell on a slab had orbitals that polarise easily, or a narrow gap, a start with opposed moments was tried too, and a triplet if that won, if the gap was narrow or, in r²SCAN+rVV10, if one atom had filled and empty levels close together. A molecule with a small gap was tried at other total moments. Other methods began from r²SCAN+rVV10's moments, and on a slab kept an open shell's total. The lowest state is given, and that search can miss a lower one. The values in HSE06-D3(BJ), rev-vdW-DF2 and RPBE are such single points on r²SCAN+rVV10's structures, and not those methods' own minima or saddles. RPBE has no dispersion term, so can put a state that dispersion binds, as it does a large adsorbed molecule, far too high. Short launches in RPBE start each run, seed its spins, and print the charges of r²SCAN+rVV10's orbitals, which they then hold still. Their energies and forces, of which VASP can warn, aren't used. HSE06's exact exchange is on VASP's coarser grid (PRECFOCK = Fast), which by an estimate puts about 1% of such cases off by 0.02 to 0.05 eV, or over 10% of a small value.", "search": "Paths were searched with the potential PET-MAD (PET-MAD-S 1.6, learned from r²SCAN without spin), with D3(BJ) added. From 3 choices of reacting atoms it relaxed 103 poses with the bonds half made, tried to climb from 17 of them to saddles, and drove the bonds from 10 other starts, and found 10 paths, repeats included. The choices were of these sorts: end on; side on. 5 of the lowest paths were then tried in DFT. The record gives one that runs downhill from the gas if there is one, and otherwise the lowest, preferring those without side reactions. Each saddle has a negative curvature in DFT, and was followed down on both sides. A lower path, or another reaction altogether, may exist. Any barrier between the gas and the path's start wasn't searched for in DFT. Beside those counts, a second search from 40 new starts, with another learned potential, offered DFT no further path. Paths that begin after some other reaction were refused.", "zero_point_terms": "They are harmonic, from the vibrations of 10 atoms at and around the reacting bonds, with all the others held. DFT's are from central differences of 0.03 Å, which soften the turning of an X–H, so that a free H₂'s or HF's reads up to about 200i cm⁻¹. "}, "known_errors": ["Where 17 saddles from the same search were set against experiments, mostly for small molecules on silicon and metals, r²SCAN+rVV10's energy from the gas was off by 0.38 eV on average (70% of their mean size), and too low in 16. Against seven measured activation energies of eliminations from silanes, halodisilanes and germanes in the gas, r²SCAN+rVV10 with zero-point terms was off by 0.18 eV on average (8%), and missed our mark on the changes between like reactions (0.28 eV off, or about 100% of their mean size). On those molecules ωB97M-V (7%) and CCSD(T) (5%) met our marks. The highest step of one atom's removal didn't predict the measured activation energies of eight whole etches of Si and SiO₂, and missed our mark. Three of those, all by halogens or their atoms, had a stage for which no path to a stable product was found, and the other five were off by 0.8 eV on average (about 80%). These checks, and any counts of repeated searches, are from calculations in our DFT code, another code. The quickest 26 of 28 steps that were searched afresh in both codes had the same sort of outcome, though in one a search found only a part of the path. Their r²SCAN+rVV10 barriers and other energies differed by a mean 0.018 eV (under 2%), and by at most 0.05 eV but for two reaction energies (0.13 and 0.28 eV), whose searches probably found different products. The other 2 weren't compared.", "In a random 44 steps with a whole barrier, a harder search from another seed moved that by a mean 0.04 eV (3%), and lowered no highest saddle by over 0.05 eV, but in two it found only a barrier 0.3 or 0.5 eV (5 or 48%) higher. Of eight with a partial or stray path, it lowered one by 1.05 eV (75% of those barriers' mean). Of 11 with no barrier, it gave a saddle in one. ", "Energies are electronic ones, extrapolated to no smearing, with no zero-point, thermal or entropy terms and no spin–orbit coupling. They hold for this slab and coverage, and the slab's size wasn't varied for this case.", "A surface that earlier steps prepared may not be in its lowest form. ", "Only this bond was searched, so the etchant may react more easily at another. "], "doubts": ["The alloy is one random arrangement, with each layer half Ge and every dimer Si–Ge, whereas Ge gathers at a real face.", "Some of these results are doubtful; see the notes after them."], "reacting_bonds": {"mechanism_searched": "A search for the cleavage of just this bond found no path from the whole etchant and surface. So this one asked only for one F–F bond's parting beside it, and the equation tells what followed.", "how_the_search_began": "side on", "bonds_to_break": ["F85–F86"], "pairs_that_the_search_drew_together": ["Si55–F85", "Si47–F86"], "bonds_free_to_break_or_stay": ["Si55–Si47"]}, "outcome": "One saddle was found on the path.", "values": [{"quantity": "barrier", "definition": "The energy of the saddle less that of the adsorbed complex. The path itself starts 0.05 eV above the latter, and no barrier between those two was calculated.", "eV": {"r²SCAN+rVV10": 0.07, "HSE06-D3(BJ)": 0.14, "rev-vdW-DF2": 0.06, "RPBE": 0.18}, "agreement": "The slab's 3 methods with dispersion span 0.08 eV.", "zero_point_term_to_add_eV": {"r²SCAN+rVV10": -0.02}}, {"quantity": "saddle's energy from the gas", "definition": "The energy of the saddle less that of the reactants apart. It's negative where the saddle lies below the gas's level.", "eV": {"r²SCAN+rVV10": -0.15, "HSE06-D3(BJ)": 0.14, "rev-vdW-DF2": -0.09, "RPBE": 0.39}, "agreement": "The slab's 3 methods with dispersion disagree on the sign, and span 0.29 eV, or 193% of r²SCAN+rVV10's value. RPBE, without dispersion, has the opposite sign to r²SCAN+rVV10.", "zero_point_term_to_add_eV": {"r²SCAN+rVV10": 0.0}}, {"quantity": "reverse barrier", "definition": "The energy of the saddle less that of the path's end.", "eV": {"r²SCAN+rVV10": 5.0, "HSE06-D3(BJ)": 4.93, "rev-vdW-DF2": 4.83, "RPBE": 4.51}, "agreement": "The slab's 3 methods with dispersion span 0.17 eV, or 3% of r²SCAN+rVV10's value.", "zero_point_term_to_add_eV": {"r²SCAN+rVV10": -0.04}}, {"quantity": "largest rise", "definition": "Each method's own largest rise from one state to a later one, between the reactants and the products, among the states that it calculated. In r²SCAN+rVV10 it's from the adsorbed complex to the saddle.", "eV": {"r²SCAN+rVV10": 0.07, "HSE06-D3(BJ)": 0.14, "rev-vdW-DF2": 0.06, "RPBE": 0.39}, "agreement": "The slab's 3 methods with dispersion span 0.08 eV.", "zero_point_term_to_add_eV": {"r²SCAN+rVV10": -0.02}}, {"quantity": "adsorption energy", "definition": "The energy of the adsorbed complex less that of the reactants apart. It's negative where the gas binds, before it reacts. Only places near the reacting sites were searched.", "eV": {"r²SCAN+rVV10": -0.22, "HSE06-D3(BJ)": 0.01, "rev-vdW-DF2": -0.15, "RPBE": 0.21}, "agreement": "The slab's 3 methods with dispersion lie on both sides of zero, and span 0.23 eV, or 105% of r²SCAN+rVV10's value. RPBE, without dispersion, has the opposite sign to r²SCAN+rVV10.", "zero_point_term_to_add_eV": {"r²SCAN+rVV10": 0.02}}, {"quantity": "reaction energy", "definition": "The energy of the path's end less that of the reactants apart. It's negative where the step releases energy. The product is the minimum in which this path ends, and may not be the lowest.", "eV": {"r²SCAN+rVV10": -5.15, "HSE06-D3(BJ)": -4.78, "rev-vdW-DF2": -4.92, "RPBE": -4.12}, "agreement": "The slab's 3 methods with dispersion agree on the sign, and span 0.37 eV, or 7% of r²SCAN+rVV10's value. RPBE, without dispersion, has the same sign as r²SCAN+rVV10.", "zero_point_term_to_add_eV": {"r²SCAN+rVV10": 0.05}}], "rate_constants": {"about": "log₁₀ of rates in s⁻¹ over one saddle at one site, by harmonic transition-state theory. Each takes its method's energies, and r²SCAN+rVV10's quantum vibrations of the atoms that the zero-point terms cover, with those under 50 cm⁻¹ raised to that. The spread is that of the methods with dispersion. It isn't the whole error, since tunnelling, other paths, anharmonic motion and the other atoms' entropy are left out. None is given where a barrier is too low for the theory, or from a molecule that the method binds by under 3kT. They haven't been checked against measurements, and aren't rates of growth or etching.", "tables": [{"of": "From the gas over the saddle. It's for a free site and an ideal gas at 1 Torr, and holds while adsorbed molecules mostly desorb again. None is given where they would mostly fill the site.", "rates": [{"celsius": 25, "log10_per_second": {"r²SCAN+rVV10": null, "HSE06-D3(BJ)": 0.2, "rev-vdW-DF2": 4.1, "RPBE": -4.0}}, {"celsius": 250, "log10_per_second": {"r²SCAN+rVV10": 4.3, "HSE06-D3(BJ)": 1.5, "rev-vdW-DF2": 3.7, "RPBE": -0.9}, "spread_in_decades": 2.8}, {"celsius": 600, "log10_per_second": {"r²SCAN+rVV10": 4.0, "HSE06-D3(BJ)": 2.3, "rev-vdW-DF2": 3.7, "RPBE": 0.9}, "spread_in_decades": 1.7}]}, {"of": "From the adsorbed complex over the saddle. The molecule can desorb instead, so this doesn't rank gases by how readily they react.", "rates": [{"celsius": 25, "log10_per_second": {"r²SCAN+rVV10": 11.5, "HSE06-D3(BJ)": null, "rev-vdW-DF2": 11.7, "RPBE": null}}, {"celsius": 250, "log10_per_second": {"r²SCAN+rVV10": 11.9, "HSE06-D3(BJ)": null, "rev-vdW-DF2": null, "RPBE": null}}]}, {"of": "Backwards from the path's end over the saddle. ", "rates": [{"celsius": 25, "log10_per_second": {"r²SCAN+rVV10": -70.1, "HSE06-D3(BJ)": -68.9, "rev-vdW-DF2": -67.3, "RPBE": -61.8}, "spread_in_decades": 2.8}, {"celsius": 250, "log10_per_second": {"r²SCAN+rVV10": -33.8, "HSE06-D3(BJ)": -33.1, "rev-vdW-DF2": -32.2, "RPBE": -29.1}, "spread_in_decades": 1.6}, {"celsius": 600, "log10_per_second": {"r²SCAN+rVV10": -14.5, "HSE06-D3(BJ)": -14.1, "rev-vdW-DF2": -13.6, "RPBE": -11.7}, "spread_in_decades": 0.9}]}]}, "notes": ["Where two minima follow each other on the path, the saddle between them wasn't located. They can differ in conformation or in bonding."], "states": {"about": "All of these are r²SCAN+rVV10's, unless a key names another method. An atom's number is its place in the cell, and a bonded neighbour is any atom within about 1.3 times the sum of the covalent radii, which at a saddle can be a mere contact. Energies count from the surface before the step, with any arriving gas far away. An imaginary wavenumber is from DFT's curvature along a direction that the optimiser's model gave, so its size is roughly a lower limit. A slab's gap and edges are those of the whole thin slab at its k-points, surface states and underside included, so they aren't the material's own. Those points omit Γ, so they can overstate even the slab's gap, and serve only to compare states. Where a molecule has no bound empty level, its LUMO is a state of its box. The dipole is the whole cell's, and is positive where its positive end is on top. Bader's charges are left out where their basins were doubtful, and on a slab with covalent bonds between like atoms, where their signs can mislead. Hirshfeld's are on another scale, and are usually several times smaller. ", "in_order": [{"state": "the surface before the step", "is": "a minimum", "lengths_Å": {"Si55–Si47": 2.33}, "bonded_neighbours_Å": {"Si47": "Si55 2.33, Ge50 2.39, Ge39 2.39, Ge38 2.41", "Si55": "F81 1.56, F79 1.58, F83 1.60, Si47 2.33"}, "hirshfeld_charges_e": {"Si47": 0.01, "Si55": 0.47}, "gap_eV": {"r²SCAN+rVV10": 1.64, "HSE06-D3(BJ)": 2.07}, "band_edges_from_the_vacuum_eV": {"r²SCAN+rVV10": {"highest_filled": -7.15, "lowest_empty": -5.5}, "HSE06-D3(BJ)": {"highest_filled": -7.49, "lowest_empty": -5.42}}, "dipole_e_Å": -1.47}, {"state": "the arriving gas", "is": "a molecule of F₂", "lengths_Å": {"F85–F86": 1.4}, "bonded_neighbours_Å": {"F85": "F86 1.40", "F86": "F85 1.40"}, "hirshfeld_charges_e": {"F85": 0.0, "F86": 0.0}, "homo_lumo_gap_eV": {"r²SCAN+rVV10": 4.66, "HSE06-D3(BJ)": 7.13}}, {"state": "the adsorbed complex", "is": "a minimum off the path, the lowest that was found with the gas whole, which may lie at another site", "energy_eV": -0.22, "lengths_Å": {"F85–F86": 1.42, "F85–F76": 2.37, "F86–Ge56": 3.01}, "bonded_neighbours_Å": {"Ge56": "F80 1.75, Si48 2.38, Si51 2.47, Ge41 2.43", "F76": "Ge52 1.76", "F85": "F86 1.42", "F86": "F85 1.42"}, "hirshfeld_charges_e": {"Ge56": 0.18, "F76": -0.22, "F85": 0.03, "F86": 0.03}, "gap_eV": {"r²SCAN+rVV10": 1.04, "HSE06-D3(BJ)": 2.07}, "dipole_e_Å": -1.42}, {"state": "the path's start", "is": "a minimum", "energy_eV": -0.17, "lengths_Å": {"F85–F86": 1.4, "Si55–F85": 4.84, "Si47–F86": 5.46, "Si55–Si47": 2.33}}, {"state": "intermediate 1", "is": "a minimum", "energy_eV": -0.15, "lengths_Å": {"F85–F86": 1.42, "Si55–F85": 4.92, "Si47–F86": 4.18, "Si55–Si47": 2.33}}, {"state": "the saddle", "is": "a saddle", "energy_eV": -0.15, "lengths_Å": {"F85–F86": 1.44, "Si55–F85": 4.99, "Si47–F86": 4.15, "Si55–Si47": 2.33}, "bonded_neighbours_Å": {"Si47": "Si55 2.33, Ge50 2.39, Ge39 2.39, Ge38 2.41", "Si55": "F81 1.56, F79 1.58, F83 1.60, Si47 2.33", "F85": "F86 1.44", "F86": "F85 1.44"}, "hirshfeld_charges_e": {"Si47": 0.0, "Si55": 0.47, "F85": 0.03, "F86": 0.02}, "gap_eV": {"r²SCAN+rVV10": 0.45, "HSE06-D3(BJ)": 1.39}, "dipole_e_Å": -1.47}, {"state": "the path's end", "is": "a minimum", "energy_eV": -5.15, "lengths_Å": {"F85–F86": 2.65, "Si55–F85": 5.1, "Si47–F86": 3.28, "Si55–Si47": 2.35}, "bonded_neighbours_Å": {"Si47": "Si55 2.35, Ge50 2.39, Ge39 2.42, Ge38 2.43", "Si55": "F81 1.56, F79 1.59, F83 1.59, Si47 2.35", "F85": "Si43 1.68", "F86": "Si42 1.72, Ge50 2.00"}, "hirshfeld_charges_e": {"Si47": 0.01, "Si55": 0.47, "F85": -0.2, "F86": -0.1}, "gap_eV": {"r²SCAN+rVV10": 1.41, "HSE06-D3(BJ)": 1.84}, "dipole_e_Å": -1.43, "other_bonds_since_the_reactants": "Si42–F86, Si43–F85 and Ge50–F86 formed, and Si42–Ge50 parted"}]}, "structures": {"about": "Positions in Å of the reacting groups and the atoms that hold them, with the vacuum along +z. The minima and saddles are r²SCAN+rVV10's. The slab is periodic in its plane, so two bonded atoms may be printed a cell apart.", "the path's start": "Ge38 11.07 8.44 12.52; Ge39 8.25 11.02 12.59; Si42 6.88 6.78 13.85; Si43 4.18 9.80 13.80; Si47 9.56 9.60 14.00; Ge50 8.71 7.65 15.08; Si55 9.77 10.94 15.89; F79 8.29 10.99 16.45; F81 10.74 10.46 17.03; F83 10.09 12.47 15.56; F85 6.11 8.92 18.33; F86 5.43 8.26 17.30", "the saddle": "Ge38 11.08 8.44 12.50; Ge39 8.26 11.02 12.60; Si42 6.90 6.80 13.88; Si43 4.18 9.78 13.83; Si47 9.58 9.60 13.99; Ge50 8.77 7.65 15.09; Si55 9.78 10.94 15.90; F79 8.29 10.95 16.44; F81 10.75 10.49 17.03; F83 10.07 12.47 15.56; F85 5.63 8.58 17.35; F86 6.12 8.50 15.99", "the path's end": "Ge38 11.14 8.45 12.48; Ge39 8.21 10.99 12.63; Si42 6.78 6.73 13.75; Si43 4.38 9.56 14.39; Si47 9.73 9.71 14.01; Ge50 9.54 7.83 15.47; Si55 9.83 11.15 15.85; F79 8.32 11.05 16.33; F81 10.73 10.89 17.10; F83 10.01 12.68 15.44; F85 5.34 8.76 15.51; F86 7.61 7.45 15.07"}, "notes_on_the_results": {"doubts": ["By the path's end, Si42–Ge50 parted too. The search didn't ask for that, and the energies include it."]}, "run_times": ["r²SCAN+rVV10 relaxation in VASP, with the learned potential PET-MAD choosing the steps, 2 runs (80 atoms): 588 to 667 s each on 16 vCPUs (AMD EPYC).", "r²SCAN+rVV10 single point in VASP, after a rough start in RPBE, 24 runs (80 to 86 atoms): 285 to 1,269 s each on 32 vCPUs (AMD EPYC, Intel Xeon).", "search for the lowest product with the learned potential PET-MAD and D3(BJ), 3 runs (82 to 86 atoms): 142 to 322 s each on 16 vCPUs (AMD EPYC, Intel Xeon).", "r²SCAN+rVV10 relaxation of a molecule in VASP, with the learned potential PET-MAD choosing the steps, 3 runs (2 to 5 atoms): 108 to 136 s each on 8 vCPUs (AMD EPYC).", "r²SCAN+rVV10 single point of a molecule in VASP, after a rough start in RPBE, 3 runs (2 to 5 atoms): 82 to 130 s each on 8 vCPUs (AMD EPYC).", "r²SCAN+rVV10 relaxation in VASP, with the learned potential PET-MAD choosing the steps, 18 runs (81 to 86 atoms): 277 to 1,762 s each on 32 vCPUs (AMD EPYC, Intel Xeon).", "relaxations with the learned potential PET-MAD and D3(BJ) (84 atoms): 213 s on 8 vCPUs (AMD EPYC).", "search for the step's paths with the learned potential PET-MAD and D3(BJ), 2 runs (86 atoms): 1,262 to 4,349 s each on 16 vCPUs (AMD EPYC, Intel Xeon).", "starts for a second search with the learned potential PET-MAD and D3(BJ), 2 runs (86 atoms): 335 to 464 s each on 8 vCPUs (AMD EPYC).", "searches for saddles and their ends with a learned potential, and not DFT, 2 runs (86 atoms): 103 to 143 s each on one shared H100.", "r²SCAN+rVV10 search for saddles and their ends in VASP, with the learned potential PET-MAD choosing the steps, 2 runs (86 atoms): 50,821 to 62,741 s each on 32 vCPUs (AMD EPYC).", "first guesses at the step's saddles with the learned potential PET-MAD and D3(BJ) (86 atoms): 262 s on 16 vCPUs (AMD EPYC).", "relaxations with a learned potential, and not DFT (81 atoms): 8 s on one shared H100.", "checks of the proposed structures with the learned potential PET-MAD and D3(BJ) (86 atoms): 29 s on 8 vCPUs (AMD EPYC).", "rev-vdW-DF2 single point of a molecule in VASP, after a rough start in RPBE, 2 runs (2 to 5 atoms): 32 to 82 s each on 8 vCPUs (AMD EPYC).", "RPBE single point of a molecule in VASP, after a rough start in RPBE, 2 runs (2 to 5 atoms): 15 to 48 s each on 8 vCPUs (AMD EPYC).", "HSE06-D3(BJ) single point of a molecule in VASP, after a rough start in RPBE, 2 runs (2 to 5 atoms): 27 to 30 s each on 8 vCPUs (AMD EPYC).", "rev-vdW-DF2 single point in VASP, after a rough start in RPBE, 8 runs (81 to 86 atoms): 263 to 2,040 s each on 16 vCPUs (AMD EPYC, Intel Xeon).", "RPBE single point in VASP, after a rough start in RPBE, 8 runs (81 to 86 atoms): 191 to 1,478 s each on 16 vCPUs (AMD EPYC, Intel Xeon).", "HSE06-D3(BJ) single point in VASP, after a rough start in RPBE, 8 runs (81 to 86 atoms): 1,433 to 3,152 s each on 32 vCPUs (AMD EPYC, Intel Xeon).", "r²SCAN+rVV10 force constants by finite differences in VASP, 8 runs (81 to 86 atoms): 2,500 to 8,521 s each on 32 vCPUs (AMD EPYC, Intel Xeon).", "r²SCAN+rVV10 force constants by finite differences in VASP, 2 runs (2 to 5 atoms): 323 to 644 s each on 8 vCPUs (AMD EPYC).", "search for open lines to the bond with the learned potential PET-MAD and D3(BJ) (86 atoms): 553 s on 16 vCPUs (AMD EPYC).", "r²SCAN+rVV10 search for a direct attack in VASP, with the learned potential PET-MAD choosing the steps, 4 runs (86 atoms): 1,974 to 26,145 s each on 32 vCPUs (AMD EPYC, Intel Xeon)."]}